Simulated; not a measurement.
{"formula": "SrGa2S4", "space_group": "Fddd", "property": "relaxed structure and formation energy", "method": {"name": "r²SCAN", "program": "dft", "known_error": "On compounds other than oxides and halides in our tests, it missed measured formation enthalpies by 0.06 eV per atom and volumes by 1.6% on average. Its competing phases and elements may have used any of our builds. Put on one zero, their energies agreed within 0.13 meV per atom in nine of ten, but about one magnetic run in fifty ended in another state."}, "notes": ["A learned potential took the relaxation's first steps, and DFT finished it. No distortion of lower symmetry was looked for, except any that an order of spins or orbitals brings, so the crystal may be unstable against one.", "The hull is built from a list of measured and predicted phases of these elements, in the same method. Most of those were relaxed by a learned potential and then loosely by DFT, which in a few left the potential's cell as it was.", "A label such as Sr1 counts that element's sites, in the structure's order.", "The gap in r²SCAN is typically 20 to 30% too narrow, by our tests."], "structure": {"origin_choice": 2, "cell": {"a": 12.257, "b": 20.592, "c": 21.041}, "sites": [["Sr", "8a", 0.125, 0.125, 0.125], ["Sr", "8b", 0.125, 0.125, 0.625], ["Sr", "16g", 0.125, 0.125, 0.3733], ["Ga", "32h", 0.0858, 0.3037, 0.2498], ["Ga", "32h", 0.1235, 0.2627, 0.7505], ["S", "32h", 0.0011, 0, 0.9182], ["S", "32h", 0.0012, 0.2503, 0.6685], ["S", "32h", 0.0062, 0.3451, 0.499], ["S", "32h", 0.0149, 0.0773, 0.751]], "relaxed_in": "r²SCAN", "before_relaxation": {"source": "a calculated one from the Materials Project", "space_group": "Fddd", "origin_choice": 2, "cell": {"a": 12.242, "b": 20.575, "c": 20.993}, "sites": [["Sr", "8a", 0.125, 0.125, 0.125], ["Sr", "8b", 0.125, 0.125, 0.625], ["Sr", "16g", 0.125, 0.125, 0.3733], ["Ga", "32h", 0.0857, 0.3034, 0.2499], ["Ga", "32h", 0.1235, 0.2628, 0.7504], ["S", "32h", 0.001, 0, 0.9179], ["S", "32h", 0.0011, 0.2503, 0.6683], ["S", "32h", 0.0061, 0.3452, 0.499], ["S", "32h", 0.0149, 0.0772, 0.751]]}}, "values": {"formation_energy_eV_per_atom": -1.379, "energy_above_hull_meV_per_atom": 0, "cohesive_energy_eV_per_atom": 4.13, "band_gap_eV": 3.27, "gap_is_direct": false, "least_direct_gap_eV": 3.29, "density_g_per_cm3": 3.55, "volume_Å3_per_atom": 23.71, "magnetic_order": "none", "dimensions_of_bonding": 3, "is_polar": false, "nearest_neighbours_Å": {"Ga–S": 2.25, "Sr–S": 3.11}, "neighbours": {"Sr1, Sr2 and Sr3": "8 S at 3.11 to 3.15 Å", "Ga1 and Ga2": "4 S at 2.25 to 2.30 Å [GaS₄, with angles of 96 to 123°]", "S1 and S2": "2 Ga at 2.30 Å (83 to 84° apart) and 2 Sr at 3.11 to 3.15 Å", "S3 and S4": "2 Ga at 2.25 to 2.30 Å (114° apart) and 2 Sr at 3.13 Å"}, "shortest_distances_of_other_pairs_Å": {"Ga–Ga": 3.05, "Sr–Ga": 3.87}, "lowest_mixture_of_other_formulas": [{"formula": "Sr2Ga2S5", "space_group": "Pbca", "share_of_atoms": 0.643, "formation_energy_eV_per_atom": -1.613, "structure_is_from": "the Materials Project"}, {"formula": "Ga2S3", "space_group": "Cc", "share_of_atoms": 0.357, "formation_energy_eV_per_atom": -0.813, "structure_is_from": "the Materials Project"}], "energy_above_that_mixture_meV_per_atom": -51}, "measured": ["Measured: band gap 4.4 eV (orthorhombic).", "Measured: band gap 3.93 eV (orthorhombic layered, powder, UV-vis-NIR diffuse reflectance)."], "notes_on_the_results": {"notes": ["Through its 8 S, each Sr shares edges with 2 Sr and 4 Ga, and corners with 4 Sr and 8 Ga. Through its 4 S, each Ga shares edges with 2 Sr and 1 Ga, and corners with 4 Sr and 2 Ga (Ga–S–Ga 114°).", "The formation energy is relative to fcc Sr (ferromagnetic in r²SCAN, unlike the real metal; the moments lower that metal by about 8 meV per Sr atom), α-Ga and orthorhombic S₈.", "Another structure of this formula, one from the Materials Project in space group Cccm, lies 14 meV per atom above the crystal.", "The relaxed crystal is itself among the listed phases, one from the Materials Project, and the Materials Project or the COD lists a sample in its space group.", "No moments survive from a start with parallel spins.", "The band gap is indirect, from a point near k = (0, 0.78, 0) to Γ. At their nearest, the two edges' k-points lie 0.24 Å⁻¹ apart. The least direct gap lies at a point near k = (0, 0.33, 0). Here k is in the reciprocal axes of the conventional cell."]}, "run_times": {"relaxation_and_ground_state": ["The learned potential PET-MAD, first guess at the structure, which DFT may not use (56 atoms): 9 s on 4 vCPUs (AMD EPYC).", "r²SCAN single point, 2 runs (56 atoms): 24 s (2×2×2 k-mesh, spin-polarised) and 47 s (32 k-points) on 16 vCPUs (Intel Xeon).", "r²SCAN relaxation (56 atoms, 2×2×2 k-mesh, 4 steps): 13 s on 16 vCPUs (AMD EPYC).", "r²SCAN single point with band energies, 3 runs (56 atoms, 2×2×2 k-mesh): from 26 s (bands at 15 k-points) to 64 s (bands at 21 k-points) on 16 vCPUs, summing to 2.2 min.", "Together these used 58 vCPU-minutes."]}}